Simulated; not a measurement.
{"formula": "Sr9Cu2Zn4O14", "space_group": "C2/m", "property": "point defect", "of": {"defect": "La on Sr's site", "site": ["Sr", "4i", 0.1862, 0, 0.7251]}, "method": {"name": "r²SCAN supercell at one k-point, searched from several starting structures in PBEsol, corrected for its size, and set against HSE06's band edges", "program": "VASP 6.6.1, with our DFT code for the band edges and the permittivity, and pydefect 0.10.1 for the correction"}, "notes": ["This La has its usual valence at a charge of +1, so at −1 the last electrons may be trapped on the host's atoms beside it. Only the nearest neighbours are listed, so longer bonds may be left out. HSE06 often makes so wide a gap too narrow, by a few tenths of an eV or, in the widest, by over 2 eV, so levels may lie further from one edge or both than is given, and one just inside the true gap may be missed. The edges' error also passes into the formation energies of charged states, and of those with a shallow or localised carrier.", "The remaining notes are on the crystal's structure and ground state.", "r²SCAN binds monovalent Cu in oxides too weakly against divalent Cu and the metal, by about 0.1 eV for each Cu atom in our test against measurement. So it makes Cu₂O unstable against CuO and Cu, though the real one is stable.", "r²SCAN puts Cu's and Ag's filled d levels too high, so such a compound's gap is typically 0.8 to 1.5 eV too narrow, and can close."], "caution": "Some of these results are doubtful; see the notes after them.", "structure": {"cell": {"a": 22.109, "b": 3.614, "c": 11.298, "beta": 98.62}, "sites": [["Sr", "2a", 0, 0, 0], ["Sr", "4i", 0.0096, 0, 0.3087], ["Sr", "4i", 0.1866, 0, 0.3977], ["Sr", "4i", 0.1862, 0, 0.7251], ["Sr", "4i", 0.1934, 0, 0.0703], ["Cu", "4i", 0.3933, 0, 0.1238], ["Zn", "4i", 0.3899, 0, 0.7972], ["Zn", "4i", 0.3975, 0, 0.4616], ["O", "4i", 0.0811, 0, 0.5906], ["O", "4i", 0.0936, 0, 0.1437], ["O", "4i", 0.2974, 0, 0.7689], ["O", "4i", 0.3033, 0, 0.4297], ["O", "4i", 0.3095, 0, 0.0986], ["O", "4i", 0.4114, 0, 0.6355], ["O", "4i", 0.4748, 0, 0.1497]], "relaxed_in": "r²SCAN", "starting_structure": "a measured one from the Crystallography Open Database"}, "values": {"host_band_gap_eV": 3.63, "stable_charges": [1, -1], "transition_levels": [{"charges": "+1/-1", "above_valence_band_eV": 3.24, "below_conduction_band_eV": 0.4}], "formation_energy_with_fermi_level_at_valence_band_top_eV": {"+1": -1.49, "-1": 4.98}, "formation_energy_with_fermi_level_in_mid_gap_eV": 0.33, "growth_for_these_energies": {"favours_the_defect": "most", "chemical_potentials_from_elements_at_0_K_eV": {"La": -6.21, "Sr": -3.95}, "in_equilibrium_with": ["elemental Cu", "solid Sr₂CuO₃ from the Materials Project", "solid La₂O₃ from the Materials Project"]}}, "ground_state": {"method": "r²SCAN", "program": "our DFT code", "energy_above_hull_meV_per_atom": 2, "magnetic_order": "none"}, "notes_on_the_results": {"notes": ["Charges from +1 to −1 were calculated, in a supercell of 87 atoms whose images lie 10.8 Å apart. There, at one mean-value k-point, away from Γ, VASP relaxed 13 defect structures with PBEsol, and then, with r²SCAN, the best at each charge that the defect held. A relaxation stops, often at its first step in the second functional, once it is predicted to gain under 4 meV more in the first or 8 meV in the second, and that gain is counted. One that runs out of steps may have up to 50 meV left. The size correction (after Kumagai and Oba) uses a static permittivity of 12.0 to 13.2 by axis. Of three sites it is on the one that is lowest at a charge of +1, by 0.04 and 0.16 eV in PBEsol. Its other charges were started only there, and on another site its levels may differ. Of the five sites that Sr has, only three were calculated.", "Aligned by the mean electrostatic potential, HSE06's valence-band top lies 1.03 eV below r²SCAN's, and its conduction-band bottom 0.26 eV above r²SCAN's, whose gap is 2.34 eV with the supercell's settings. Unless it is said below, a deep level stays put while those edges move, so its depth changes by that edge's shift.", "The level (+1/−1) takes more than one electron at once (negative U), and there the charge 0 lies 0.15 eV higher with its electron self-trapped (and its self-interaction taken out).", "At a charge of +1, it has 6 O at 2.34 to 2.62 Å, where Sr had 6 O at 2.43 to 2.68 Å. At a charge of −1, it has 6 O at 2.32 to 2.75 Å, where Sr had 6 O at 2.43 to 2.68 Å, and 2 Zn atoms have moved 1.0 Å off their sites.", "These energies put the crystal 2 meV per atom above its competing phases of other formulas, which is within the functional's error, so it is taken as level with them, which narrows the chemical potentials' range or fixes them.", "The following capture's numbers are only for information, and aren't settled, since one of its two states is never stable. At a charge of 0 the defect can capture a hole from the valence-band top, which frees 3.39 eV. The atoms then move, by 4.7 amu^½ Å in mass-weighted distance, and give 1.17 eV to phonons, so the emission peaks at 2.21 eV. Of that relaxation, 0.26 eV is the correction for the cell's size, mostly for the ions' polarisation beyond it. The motion and its forces are only those within the cell. By the forces that set off that motion, the phonons' mean energy is 39 meV, and so the Huang–Rhys factor is 30. That makes the band 0.50 eV wide at half its height in the cold, and 0.63 eV at 300 K. The two states' parabolas cross 1.0 eV up, which is the classical barrier to capture without light. Any error in HSE06's gap passes into these energies. This capture is at the level (+1/0), 3.39 eV above the valence-band top and 0.25 eV below the conduction-band bottom. That isn't among the levels above, since the state at a charge of 0 misses being stable by 0.15 eV where it comes nearest. In that state the electron traps itself. 26% of its orbital is on one Zn, with 25% in all on three O nearby. The Zn's 4 bonds to O, of 1.93 to 2.09 Å, lengthen by between 0.03 and 0.64 Å. The Zn moves 0.59 Å relative to those neighbours.", "Where La has a partly filled d or f shell, its levels are less sure, since r²SCAN misplaces such a shell. At a charge of −1 the extra electrons spread widely from each of the search's usual starting structures that settled in PBEsol, whose conduction band lies too low. So four distorted starting structures were relaxed again at a k-point where that band lies 0.54 eV higher. The lowest structure that kept those electrons localised was relaxed in r²SCAN at the usual k-point, and kept them there too.", "With the Fermi level at the valence-band top, the formation energy is 1.90 eV at a charge of 0. By these runs that charge is never stable.", "O₂ is taken as no richer than at 1000 K and 1 bar, and all else is at 0 K. With the Fermi level less than 1.49 eV above the valence-band top its energy is below zero, so it would form until it had pushed the Fermi level back."], "on_the_method": {"known_error": "Twenty donors' levels were 0.15 eV from measured ones on average, but the seven deeper than 0.1 eV were 0.4 off and the worst 1.4; formation energies were 0.5 eV off for Schottky and Frenkel pairs, nearly all in halides, and a like calculation of neutral oxygen vacancies was 0.8 eV off."}}, "run_times": {"this_property": ["Our DFT code, r²SCAN single point (29 atoms, 40 k-points): 28 s on 4 vCPUs (AMD EPYC).", "Our DFT code, HSE06 single point with band energies (29 atoms, 40 k-points, bands at 2 k-points): 4.3 min on 32 vCPUs (AMD EPYC).", "Our DFT code, r²SCAN single point with band energies (29 atoms, 60 k-points, bands at 4 k-points): 11 s on 16 vCPUs (AMD EPYC).", "Our DFT code, r²SCAN DFPT Γ-point phonons, permittivity and Born charges with their ground state (29 atoms, 40 k-points, further k-points of its own for the field's response): 3.1 min on 16 vCPUs (AMD EPYC).", "pydefect, finite-size charge corrections, 16 runs: 2 to 5 s each on 4 vCPUs (AMD EPYC), summing to 41 s.", "Its runs, timed or not, include those on the perfect crystal, and any on an element, but not those behind its hull of competing phases."]}}